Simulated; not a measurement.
{"formula": "CsCuRhBr6", "space_group": "C2", "property": "refractive index and optical absorption", "method": {"name": "r²SCAN+rVV10 by independent particles, moved to HSE06's gap, without excitons, local fields, phonons or spin–orbit coupling", "program": "dft", "known_error": "We have no test on magnets, and in our tests on 54 other crystals with direct gaps over 1.2 eV, it missed the refractive index measured below the gap by 3% on average."}, "notes": ["The onsets share the error of HSE06's gap. In our tests on 44 magnetic insulators of 3d metals, HSE06 missed the measured gap, mostly an edge of absorption, by 0.7 eV on average, and was usually too wide.", "Coordinates of k are in the reciprocal axes of the conventional cell.", "The remaining notes are on the crystal's structure and ground state.", "r²SCAN binds monovalent Cu in halides too weakly against divalent Cu and the metal, by 0.3 to 0.5 eV for each Cu atom in our tests against measurement. So it makes the real CuCl, CuBr and CuI unstable, and halides with less Cu too stable.", "Without a U, the gap in r²SCAN+rVV10 of a compound with moments on an open d shell can be several times too narrow.", "r²SCAN+rVV10 can choose the wrong magnetic order, or give one to a crystal that really has none."], "caution": "Some of these results are doubtful; see the notes after them.", "values": {"refractive_index_at_long_wavelengths": 2.05, "electronic_permittivity": 4.19, "refractive_index_at_589_nm": 2.2, "refractive_index_at_589_nm_by_polarisation": {"at 4° from c": 2.01, "nearly perpendicular to the bc plane": 2.22, "along b": 2.36}, "birefringence_at_long_wavelengths": 0.153, "birefringence_at_589_nm": 0.351, "abbe_number": null, "onset_of_direct_absorption_at_1_per_μm_eV": 1.88, "onset_above_band_gap_eV": 0.08, "onset_of_direct_absorption_at_10_per_μm_eV": 2.37, "direct_absorption_at_589_nm_per_μm": 0.027, "efficiency_of_an_ideal_solar_cell_0.5_μm_thick_by_direct_absorption_percent": 21.1}, "structure": {"cell": {"a": 6.423, "b": 11.398, "c": 8.174, "beta": 90.47}, "sites": [["Cs", "2a", 0, 0, 0], ["Cu", "2b", 0, 0.66, 0.5], ["Rh", "2b", 0, 0.3219, 0.5], ["Br", "4c", 0.147, 0.4791, 0.3286], ["Br", "4c", 0.1844, 0.1698, 0.3355], ["Br", "4c", 0.1931, 0.8102, 0.3126]], "relaxed_in": "r²SCAN+rVV10", "starting_structure": "a calculated one from the Alexandria database"}, "ground_state": {"method": "r²SCAN+rVV10", "program": "dft", "energy_above_hull_meV_per_atom": 83, "magnetic_order": "ferromagnetic", "kind_of_order_is_decided_in_this_method": false}, "notes_on_the_results": {"notes": ["Every transition is moved up by 1.45 eV, which makes the least direct gap 1.86 eV, as in HSE06. The band gap in HSE06 is 1.80 eV, and without phonons nothing is absorbed between the two.", "The transition across r²SCAN+rVV10's least direct gap, at a point near k = (0.42, 0, 0.37), is forbidden or nearly so: its Kane energy 2|p|²/m is under 0.01 eV. The first transition at that point whose mean Kane energy is 1 eV or more lies 3.04 eV higher.", "The polarisations' onsets lie close together: their spread, from where one reaches 1 per μm to where all do, is 0.02 eV.", "Up to 9 eV, the mean ε₂, smoothed by 0.1 eV, has peaks of 0.57 at 2.0 eV, 3.2 at 3.7 eV, 4.0 at 5.0 eV and 2.8 at 6.6 eV.", "Light of 589 nm lies above the direct gap, so the index there is the real part of a complex one, which we haven't tested and which can change fast with the wavelength. The mean index doesn't rise from 656 nm to 486, where it is 2.35 and 2.27, so it has no Abbe number.", "Sunlight (AM1.5G) offers 19.7 mA/cm² above the band gap of 1.80 eV, of which a film 500 nm thick on a mirror, with no reflection at its front, absorbs 15.4 by direct transitions. With only the radiative loss of a perfect absorber with that gap, a film's efficiency would be 21.1%. That is as uncertain as the absorption near the edge.", "The shift exceeds the gap that it corrects, so the strength of the absorption near the edge is uncertain. Where that absorption is strong, the index is uncertain too, even at long wavelengths. In a magnet one shift for all transitions is crude, and those within an ion's own shell, which colour many such crystals, are missing.", "The remaining notes are on the crystal's structure and ground state.", "The crystal's relaxation began in space group P312 with 9 atoms in the primitive cell, and didn't keep that symmetry.", "The magnetic order is undecided, since the lowest states are too close to rank with confidence."]}, "run_times": {"this_property": ["HSE06 single point with band energies (9 atoms, 24 k-points, bands at 4 k-points, spin-polarised): 62 s on 16 vCPUs (Intel Xeon).", "r²SCAN+rVV10 single point with independent-particle optics (9 atoms, 144 k-points, 72-point k-mesh for the optics, 101 bands, k·p interpolation between the k-points, spin-polarised): 62 s on 16 vCPUs (Intel Xeon).", "r²SCAN+rVV10 single point with independent-particle optics (9 atoms, 144 k-points, 1 k-point for the optics, 18 empty bands, spin-polarised): 60 s on 16 vCPUs (Intel Xeon).", "Together these used 49 vCPU-minutes."]}}